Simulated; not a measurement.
{"formula": "CaAl2Ge2", "space_group": "P6_3/mmc", "property": "orbital make-up of the electronic states", "method": {"name": "r²SCAN, with Löwdin's projections of the states", "program": "our DFT code", "known_error": "In our tests on 61 crystals, our DFT code and VASP agreed within 0.05 eV on a centre and 1 point on a share nine times in ten, but another choice of orbitals often changes a share by 10 to 60% of itself, and typically moves a centre by 0.1 eV, or by 0.3 for an early metal's d and 0.7 for a metal's p."}, "notes": ["Our DFT code projects the states on free atoms' orbitals, made orthogonal by Löwdin's method, and our own script averages over energy, so counts and shares are approximate.", "A shell's centre is the mean energy of the middle 80% of its filled states, over all its element's atoms, and its marks are the means around their 10% and 90% points. Its count includes its share of the bonds, so a formally empty shell has one too.", "Energies are from the Fermi level, and states are counted down to −17 eV. A shell may have gaps between its marks, so its centre is a mean and needn't be a level. Weight in a distant band can pull a mark far out, and the centre too.", "Densities of states are of both spins, and are converged to about 5%, except beside narrow peaks and in dips. Those at the Fermi level are averaged over about 0.1 eV, so beside a steep edge they take in its tail.", "The rest of the states lies in shells that aren't named, such as most elements' outer s, or in no orbital, as between the atoms. Most metals' empty p shells aren't projected on, so their neighbours' counts and shares take in part of that weight.", "The empty d shell of Ca is projected on for the shares, and not for the counts.", "The d shell of Ca is wide enough to take in part of the neighbours' states, so its weight at the Fermi level can be too high."], "caution": "The crystal's structure or ground state is in some doubt; see the notes after the results.", "values": {"filled_shells": {"Al 3p": {"electrons_per_atom": 1.9, "centre_eV": -4.78, "lower_mark_eV": -9.9, "upper_mark_eV": -1.6}, "Ge 4s": {"electrons_per_atom": 1.4, "centre_eV": -8.84, "lower_mark_eV": -10.8, "upper_mark_eV": -4.0}, "Ge 4p": {"electrons_per_atom": 3.5, "centre_eV": -2.97, "lower_mark_eV": -5.7, "upper_mark_eV": -0.9}}, "states_at_the_fermi_level_per_eV_per_atom": 0.11, "mean_states_per_eV_per_atom_in_ranges_from_the_fermi_level": {"−1.5 to 0 eV": 0.27, "−0.3 to 0 eV": 0.1, "0 to 0.3 eV": 0.085, "0 to 1.5 eV": 0.3}, "shares_at_the_fermi_level_percent": {"Ge 4p": 48, "Ca 3d": 18, "Al 3p": 15, "Ge 4s": 5, "the rest": 14}, "states_at_the_fermi_level_per_eV_per_atom_of_its_element": {"Ca 3d": 0.096, "Al 3p": 0.039, "Ge 4s": 0.014, "Ge 4p": 0.13}}, "structure": {"cell": {"a": 4.165, "c": 14.432}, "sites": [["Ca", "2b", 0, 0, 0.25], ["Al", "4f", "1/3", "2/3", 0.0639], ["Ge", "4f", "1/3", "2/3", 0.6178]], "relaxed_in": "r²SCAN", "starting_structure": "a calculated one from the Alexandria database"}, "ground_state": {"method": "r²SCAN", "program": "our DFT code", "energy_above_hull_meV_per_atom": 41, "magnetic_order": "none"}, "notes_on_the_results": {"notes": ["Within 1.5 eV of the Fermi level the density of states, per eV and atom and averaged over about 0.1 eV, is highest (0.59) at +1.40 eV. Within 1.5 eV of the Fermi level it is lowest (0.076) at +0.05 eV.", "The remaining notes are on the crystal's structure and ground state.", "The crystal lies 41 meV per atom above another structure of this formula, a measured one (COD 8101147) in space group P-3m1.", "The ground state's bands, in r²SCAN, touch or overlap only slightly, and that functional can close a real gap."]}, "run_times": {"this_property": ["Our DFT code, r²SCAN single point with density of states, 2 runs (10 atoms, 300 k-points, 1,620-point k-mesh for the density of states): 8 to 10 s each on 16 vCPUs (AMD EPYC).", "Of these, the runs added for the analysis of the shells (methods run: r²SCAN) used 2.7 vCPU-minutes.", "Of these, the runs added for the analysis of the Fermi level (methods run: r²SCAN) used 2.1 vCPU-minutes.", "A calculation may also rest on runs that weren't added for it."]}}